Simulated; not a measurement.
{"formula": "Sc3Zn", "space_group": "Immm", "property": "plasma frequency and Fermi velocity", "method": {"name": "r²SCAN", "program": "The DFT code and BoltzTraP2 26.3.1", "known_error": "In our tests on 28 metals, its plasma frequencies missed the measured ones by 13% in the median and were mostly too high, most of all in the magnets Fe and FeSn, at 1.7 and 2.6 times the measured."}, "notes": ["BoltzTraP2 interpolated the bands from 980 irreducible k-points. The sums over the Fermi surface are at 300 K, without spin–orbit coupling. The plasma frequency is Drude's, unscreened. All electrons are taken to have one mean free path λ, which isn't calculated. Correlations that make electrons heavier are left out."], "values": {"plasma_frequency_eV": 2.79, "rms_fermi_velocity_1e5_m_per_s": 2.96, "resistivity_times_mean_free_path_1e-16_ohm_m2": 20.2, "lowest_plasma_frequency_eV": 2.22, "highest_plasma_frequency_eV": 3.48, "resistivity_times_mean_free_path_along_best_axis_1e-16_ohm_m2": 14.4, "resistivity_times_mean_free_path_along_worst_axis_1e-16_ohm_m2": 29.5}, "structure": {"cell": {"a": 3.46, "b": 4.81, "c": 10.354}, "sites": [["Sc", "2a", 0, 0, 0], ["Sc", "4j", 0.5, 0, 0.2836], ["Zn", "2c", 0.5, 0.5, 0]], "relaxed_in": "r²SCAN", "starting_structure": "a calculated one from the Alexandria database"}, "ground_state": {"method": "r²SCAN", "program": "dft", "energy_above_hull_meV_per_atom": 46, "magnetic_order": "none"}, "notes_on_the_results": {"notes": ["The plasma frequency is 3.48 eV along a, 2.49 along c and 2.22 along b, with a root mean square of 2.79. On their own k-mesh, these sums have 0.73 states per eV and atom at the Fermi level.", "The resistivity times λ is 14.4 × 10⁻¹⁶ Ω m² along a, 22.1 along c and 29.5 along b, with a harmonic mean of 20.2."]}, "run_times": {"this_property": ["r²SCAN single point with band energies, 4 runs (4 atoms, 540 k-points): from 14 s (bands at 162 k-points) to 18 s (bands at 320 k-points) on 4 vCPUs (AMD EPYC), summing to 67 s.", "r²SCAN single point with band energies (4 atoms, 540 k-points, bands at 980 k-points): 9 s on 16 vCPUs (AMD EPYC).", "BoltzTraP2, band interpolation and Boltzmann transport, 3 runs (4 atoms, 5 bands): from 4 s (162 irreducible k-points) to 7 s (980 irreducible k-points) on 4 vCPUs (AMD EPYC), summing to 15 s.", "Together these used 7.9 vCPU-minutes."]}}